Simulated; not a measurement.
{"formula": "NaCa4(BO3)3", "space_group": "Ama2", "property": "electronic permittivity and Born charges", "method": {"name": "HSE06 perturbation theory, with the ions held, on the structure from r²SCAN", "program": "dft", "known_error": "In our tests of HSE06 on 19 crystals without moments, the electronic permittivity was typically 2% from the measured one, and at worst 35% too low."}, "notes": ["The indices and the reflectance, at normal incidence, hold well below the gap and above the vibrations, and the polarisability is by Clausius and Mossotti's relation. A single permittivity is a mean over directions, and the single index and the reflectance follow from the mean electronic permittivity. The principal indices are listed lowest first, and the birefringence is their spread.", "Tensors have x along a and y in the plane of a and b, and a Born tensor is that of the atom at its site's listed position, with a row for each direction of the field. An element's sites are numbered in the structure's order.", "The structure's stability wasn't tested in HSE06.", "The remaining notes are on the crystal's structure and ground state.", "The gap in r²SCAN is typically 20 to 30% too narrow, by our tests."], "values": {"electronic_permittivity": 2.86, "refractive_index": 1.69, "principal_refractive_indices": [1.674, 1.678, 1.716], "birefringence": 0.042, "reflectance_below_the_gap": 0.066, "electronic_polarisability_Å3_per_formula_unit": 17.6, "electronic_permittivity_tensor": [[2.82, 0, 0], [0, 2.8, 0], [0, 0, 2.95]], "born_charges_e": [{"site": "Na", "mean": 1.17, "tensor": [[1.16, 0, 0], [0, 1.16, 0.01], [0, 0, 1.19]]}, {"site": "Ca1", "mean": 2.42, "tensor": [[2.37, 0.06, 0], [0.15, 2.3, 0], [0, 0, 2.58]]}, {"site": "Ca2", "mean": 2.41, "tensor": [[2.29, 0, 0], [0, 2.32, -0.29], [0, -0.33, 2.61]]}, {"site": "Ca3", "mean": 2.41, "tensor": [[2.39, 0.09, -0.01], [0.09, 2.46, -0.02], [0.02, -0.03, 2.39]]}, {"site": "B1", "mean": 1.95, "tensor": [[0.63, -0.67, 0], [-0.58, 2.51, 0], [0, 0, 2.72]]}, {"site": "B2", "mean": 1.97, "tensor": [[2.6, 0, 0], [0, 1.56, -1.13], [0, -0.96, 1.76]]}, {"site": "B3", "mean": 1.97, "tensor": [[2.64, 0, 0], [0, 0.66, -0.3], [0, -0.46, 2.62]]}, {"site": "O1", "mean": -1.82, "tensor": [[-1.08, 0.15, 0], [0.13, -1.76, 0], [0, 0, -2.63]]}, {"site": "O2", "mean": -1.81, "tensor": [[-1.53, 0, 0], [0, -2.03, 0.77], [0, 0.72, -1.87]]}, {"site": "O3", "mean": -1.82, "tensor": [[-1.66, 0, 0], [0, -1.23, 0.19], [0, 0.26, -2.56]]}, {"site": "O4", "mean": -1.88, "tensor": [[-1.36, 0.32, 0.1], [0.27, -2.28, -0.3], [0.09, -0.3, -2.0]]}, {"site": "O5", "mean": -1.88, "tensor": [[-2.36, 0.22, -0.34], [0.18, -1.67, 0.31], [-0.35, 0.24, -1.61]]}, {"site": "O6", "mean": -1.88, "tensor": [[-2.39, -0.18, 0.34], [-0.16, -1.25, 0.03], [0.33, 0.1, -1.99]]}]}, "structure": {"cell": {"a": 10.655, "b": 11.205, "c": 6.469}, "sites": [["Na", "4b", 0.25, 0.0727, 0.0051], ["Ca", "4a", 0, 0, 0.4318], ["Ca", "4b", 0.25, 0.3497, 0.205], ["Ca", "8c", 0.0282, 0.2861, 0.5719], ["B", "4a", 0, 0, 0.8558], ["B", "4b", 0.25, 0.1217, 0.4189], ["B", "4b", 0.25, 0.3286, 0.7792], ["O", "4a", 0, 0, 0.0672], ["O", "4b", 0.25, 0.0458, 0.5828], ["O", "4b", 0.25, 0.3602, 0.5744], ["O", "8c", 0.0284, 0.3964, 0.2506], ["O", "8c", 0.1389, 0.161, 0.3255], ["O", "8c", 0.1386, 0.3107, 0.885]], "relaxed_in": "r²SCAN", "starting_structure": "a measured one from the Crystallography Open Database"}, "ground_state": {"method": "r²SCAN", "program": "dft", "energy_above_hull_meV_per_atom": 3, "magnetic_order": "none"}, "run_times": {"this_property": ["HSE06 single point (34 atoms, 12 k-points): 24 s on 16 vCPUs (AMD EPYC).", "HSE06 DFPT permittivity and Born charges with their ground state (34 atoms, 12 k-points, further k-points of its own for the field's response): 87 s on 16 vCPUs (AMD EPYC).", "Together these used 30 vCPU-minutes."]}}